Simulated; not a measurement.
{"material": "Nb on 4H-SiC(000-1)", "family": "contacts to silicon carbide", "design": {"semiconductor": "4H-SiC", "face": "(000-1)", "contact": "Nb"}, "name": "Nb on 4H-SiC(000-1)", "semiconductor": "4H-SiC", "semiconductor_face": "(000-1)", "contact": "Nb", "contact_structure": "bcc", "contact_space_group": "Im-3m", "spin": "none, so any magnetic order is left out", "terminating_element": null, "segregated_element": null, "method": "Periodic cells of alternating semiconductor and contact, each with two interfaces and its own orientation of the contact, which takes the strain. The learned potential PET-MAD chose each cell's endings and arrangement. Our DFT code then relaxed all but the semiconductor's middle in r²SCAN (PAW, 480 eV). A barrier joins r²SCAN's Fermi level to the bulk's HSE06 band edges through the electrostatic potential in that middle, with spin–orbit coupling in the valence edge. It is the named face's, and the interface energy is the mean of that face's and the opposite one's. The interface energy is against the bulk semiconductor and the strained contact, whose strain energy is the learned potential's, at the chemical potentials given, which are in the middle of any range that is left free, and against the pure element for any added atoms. That with no reservoir has each cell at the potentials that favour it least, of those that the two crystals allow. A relaxation has settled once its forces are under 0.12 eV/Å and the next step promises under 0.03 eV, or once they are under 0.35 eV/Å and two steps have gained under 0.03 eV.", "check_against_measurements": {"summary": "This method failed its comparison with measurements on such contacts. Against 8 published barriers of cleanly laid or reacted contacts on bare 6H-SiC, it was 0.39 eV off (root mean square), and 0.18 eV too high on average. Seven more, on oxygen-covered 3C-SiC, were 0.71 eV too low. Over all 15, the difference between two contacts was 0.51 eV off, which is worse than the 0.41 eV of predicting none, and had the right sign in only 12 of 23 pairs that differ by 0.2 eV or more. Most compounds, and interface energies, are unchecked. The calculated gaps are 0.11 to 0.14 eV under the measured ones in Hara's thesis (Kyoto University). So these values are this method's, and aren't known to be a real contact's.", "properties": {}}, "notes": ["on this polar face the barrier is rough, as the potential's slope in the semiconductor's middle is followed in a straight line to the face", "every interface is clean and at 0 K; the search lets the outer 3 to 4 Å of each crystal mix, which for a reactive metal can take up most or all of the contact, as that may be only 11 Å thick", "the search is short and can miss the lowest arrangement, and the barriers have no image lowering or band bending", "the k-mesh is shifted to leave out the zone's centre, so states at a band's very edge aren't sampled; a negative barrier means that the Fermi level lies in the band, and its size is rough", "VASP supplied the band edges' small steps from the k-mesh to the true extrema, and the spin–orbit shift", "the search could add or remove outer atoms, so the element that meets the contact needn't be the one that usually ends this face"], "electron_barrier_eV": 0.88, "hole_barrier_eV": 2.25, "hse06_band_gap_eV": 3.14, "interface_energy_J_per_m2": 0.58, "interface_energy_with_no_reservoir_J_per_m2": 0.79, "values_are": "means over the cells", "cells_without_a_result": 0, "barrier_standard_error_eV": 0.42, "barrier_standard_error_is": "from these cells' scatter", "chemical_potentials_against_the_elements_eV": {"Si": -0.36, "C": -0.36, "Nb": 0.0}, "cells": [{"contact_face": "(110)", "contact_strains_percent": [-0.9, -4.7], "area_angstrom2": 65.5, "formula": "C74Nb52Si72", "electron_barrier_eV": 0.47, "hole_barrier_eV": 2.67, "interface_energy_J_per_m2": 0.54, "rough_electron_barrier_at_the_opposite_face_eV": 0.78, "k_mesh": [6, 2, 1], "largest_force_eV_per_angstrom": 0.081, "relaxation_settled": true, "thickest_mixed_layer_angstrom": 1.3, "contact_atoms": 52, "contact_atoms_over_3.6_angstrom_from_the_semiconductors": 31, "structure_from_the_learned_potential": {"lattice_angstrom": [[4.614, 2.664, 0.0], [-6.152, 10.655, 0.0], [0.719, -2.71, 36.834]], "species": ["Nb", "Nb", "Nb", "Nb", "Nb", "Nb", "Nb", "Nb", "Nb", "C", "C", "Nb", "Nb", "Nb", "Nb", "Nb", "Nb", "Nb", "Nb", "Si", "Si", "Si", "Si", "Si", "Si", "Si", "Si", "C", "C", "C", "C", "C", "C", "C", "C", "Si", "Si", "Si", "Si", "Si", "Si", "Si", "Si", "C", "C", "C", "C", "C", "C", "C", "C", "Si", "Si", "Si", "Si", "Si", "Si", "Si", "Si", "C", "C", "C", "C", "C", "C", "C", "C", "Si", "Si", "Si", "Si", "Si", "Si", "Si", "Si", "C", "C", "C", "C", "C", "C", "C", "C", "Si", "Si", "Si", "Si", "Si", "Si", "Si", "Si", "C", "C", "C", "C", "C", "C", "C", "C", "Si", "Si", "Si", "Si", "Si", "Si", "Si", "Si", "C", "C", "C", "C", "C", "C", "C", "C", "Si", "Si", "Si", "Si", "Si", "Si", "Si", "Si", "C", "C", "C", "C", "C", "C", "C", "C", "Si", "Si", "Si", "Si", "Si", "Si", "Si", "Si", "C", "C", "C", "C", "C", "C", "C", "C", "Si", "Si", "Si", "Si", "Si", "Si", "Si", "Si", "C", "C", "C", "C", "C", "C", "C", "C", "Nb", "Nb", "Nb", "Nb", "Nb", "Nb", "Nb", "Nb", "Nb", "Nb", "Nb", "Nb", "Nb", "Nb", "Nb", "Nb", "Nb", "Nb", "Nb", "Nb", "Nb", "Nb", "Nb", "Nb", "Nb", "Nb", "Nb", "Nb", "Nb", "Nb", "Nb", "Nb", "Nb", "Nb", "Nb"], "cartesian_positions_angstrom": [[-4.643, 8.208, -15.025], [-0.961, 4.299, -14.947], [2.387, 4.686, -14.912], [4.432, 2.589, -14.908], [-3.227, 10.699, -14.907], [0.391, 6.6, -14.873], [1.171, 2.372, -14.864], [-1.442, 8.616, -14.814], [-2.82, 6.274, -14.798], [-4.705, 9.799, -13.612], [2.95, 1.756, -13.608], [0.068, 3.654, -12.476], [1.692, 6.341, -12.453], [0.034, 8.831, -12.422], [-1.416, 6.263, -12.422], [-3.137, 8.785, -12.416], [-1.582, 11.485, -12.406], [3.033, 3.53, -12.374], [-4.631, 11.488, -12.322], [-1.514, 2.7, -10.37], [0.04, 5.347, -10.367], [-3.047, 5.344, -10.359], [-1.524, 7.991, -10.361], [-0.007, 10.632, -10.361], [-3.1, 10.623, -10.356], [1.513, 2.689, -10.356], [-1.58, 13.296, -10.35], [-1.559, 11.518, -9.77], [1.511, 0.885, -9.777], [-1.511, 6.224, -9.755], [-3.084, 8.858, -9.763], [1.563, 6.237, -9.749], [3.062, 3.57, -9.765], [0.009, 8.874, -9.752], [0.006, 3.578, -9.737], [-4.621, 11.545, -7.876], [-1.528, 6.218, -7.86], [1.546, 6.225, -7.857], [3.072, 3.563, -7.868], [-1.544, 11.536, -7.869], [-3.076, 8.871, -7.864], [0.005, 8.876, -7.859], [0.002, 3.565, -7.851], [-3.08, 12.433, -7.271], [-4.617, 9.766, -7.271], [-1.539, 9.763, -7.263], [-0.001, 1.781, -7.261], [-3.072, 7.101, -7.256], [0.005, 7.105, -7.252], [1.541, 4.448, -7.252], [-1.535, 4.447, -7.248], [-3.078, 12.432, -5.354], [0.0, 1.777, -5.35], [-1.539, 9.768, -5.35], [-4.616, 9.768, -5.354], [0.002, 7.106, -5.345], [-3.075, 7.105, -5.347], [1.54, 4.444, -5.345], [-1.536, 4.444, -5.344], [-1.54, 11.544, -4.731], [1.538, 0.888, -4.731], [-0.0, 8.882, -4.727], [-3.077, 8.882, -4.729], [1.54, 6.219, -4.724], [-1.538, 6.219, -4.724], [3.076, 3.552, -4.728], [0.002, 3.552, -4.726], [-1.538, 11.543, -2.832], [1.538, 0.888, -2.832], [0.0, 8.879, -2.832], [-3.076, 8.879, -2.832], [1.538, 6.215, -2.832], [-1.538, 6.215, -2.832], [3.076, 3.552, -2.832], [0.0, 3.552, -2.832], [0.0, 10.655, -2.209], [-3.076, 10.655, -2.209], [-3.076, 5.327, -2.209], [-1.538, 7.991, -2.209], [-1.538, 2.664, -2.209], [0.0, 5.327, -2.209], [0.0, 0.0, -2.209], [1.538, 2.664, -2.209], [0.0, 10.655, -0.315], [-3.076, 10.655, -0.315], [-3.076, 5.327, -0.315], [-1.538, 7.991, -0.315], [-1.538, 2.664, -0.315], [0.0, 5.327, -0.315], [0.0, 0.0, -0.315], [1.538, 2.664, -0.315], [-1.538, 11.543, 0.315], [1.538, 0.888, 0.315], [0.0, 8.879, 0.315], [-3.076, 8.879, 0.315], [1.538, 6.215, 0.315], [-1.538, 6.215, 0.315], [3.076, 3.552, 0.315], [0.0, 3.552, 0.315], [-1.538, 11.543, 2.203], [1.538, 0.888, 2.203], [0.0, 8.879, 2.203], [-3.076, 8.879, 2.203], [1.538, 6.215, 2.203], [-1.538, 6.215, 2.203], [3.076, 3.552, 2.203], [0.0, 3.552, 2.203], [-3.076, 12.431, 2.826], [0.0, 1.776, 2.826], [-1.538, 9.767, 2.826], [-4.614, 9.767, 2.826], [0.0, 7.103, 2.826], [-3.076, 7.103, 2.826], [1.538, 4.44, 2.826], [-1.538, 4.44, 2.826], [-3.075, 12.43, 4.715], [0.0, 1.776, 4.714], [-1.537, 9.765, 4.717], [-4.612, 9.765, 4.716], [-0.002, 7.103, 4.717], [-3.076, 7.102, 4.717], [1.537, 4.44, 4.715], [-1.54, 4.44, 4.716], [-1.536, 11.541, 5.356], [1.539, 0.886, 5.354], [-0.001, 8.878, 5.36], [-3.075, 8.877, 5.359], [1.535, 6.215, 5.356], [-1.54, 6.215, 5.359], [3.076, 3.551, 5.352], [-0.002, 3.552, 5.354], [1.539, 0.886, 7.225], [3.073, 3.551, 7.224], [-0.006, 3.552, 7.227], [-1.533, 11.539, 7.229], [-3.071, 8.874, 7.233], [1.532, 6.214, 7.231], [-1.541, 6.212, 7.234], [0.001, 8.874, 7.235], [1.534, 2.662, 7.854], [0.0, -0.002, 7.856], [3.07, 5.326, 7.859], [-3.072, 10.652, 7.865], [-0.006, 5.325, 7.869], [-4.608, 7.987, 7.873], [-3.078, 5.325, 7.875], [-1.536, 7.987, 7.877], [1.53, 2.66, 9.726], [-6.146, 10.654, 9.728], [3.061, 5.32, 9.737], [-3.059, 10.654, 9.74], [-4.591, 7.987, 9.753], [-0.015, 5.317, 9.752], [-1.524, 7.983, 9.76], [1.535, 7.981, 9.759], [3.069, 3.549, 10.376], [-0.018, 3.54, 10.384], [1.546, 0.895, 10.379], [1.518, 6.2, 10.398], [-1.516, 11.553, 10.394], [-1.552, 6.203, 10.414], [-3.052, 8.885, 10.414], [0.007, 8.874, 10.421], [-0.019, 1.725, 12.06], [3.088, 1.786, 12.061], [1.49, 4.34, 12.078], [-4.564, 9.833, 12.084], [-1.603, 4.33, 12.096], [-0.032, 7.034, 12.109], [-1.458, 9.862, 12.103], [-3.043, 7.154, 12.123], [1.532, 1.714, 14.476], [2.971, 4.13, 14.49], [-1.446, 12.615, 14.487], [-0.234, 3.86, 14.532], [-2.182, 5.895, 14.565], [-0.872, 8.221, 14.57], [-2.849, 10.227, 14.544], [1.128, 6.218, 14.577], [-4.205, 7.89, 14.613], [-0.082, 1.572, 16.949], [3.152, 1.863, 16.942], [-4.377, 10.146, 16.964], [-1.937, 3.651, 17.005], [1.301, 3.944, 16.978], [0.777, 8.362, 17.048], [-0.58, 6.01, 17.04], [-1.133, 10.435, 16.995], [-2.481, 8.061, 17.037], [2.886, 4.058, 19.462], [1.526, 1.708, 19.429], [-1.361, 12.678, 19.439], [1.019, 6.126, 19.502], [-0.358, 3.761, 19.489], [-0.876, 8.239, 19.45], [-2.211, 5.839, 19.492], [-2.735, 10.333, 19.456], [-4.086, 7.942, 19.44]]}, "structure_relaxed_in_r2scan": {"lattice_angstrom": [[4.614, 2.664, 0.0], [-6.152, 10.655, 0.0], [0.743, -2.751, 36.724]], "species": ["Nb", "Nb", "Nb", "Nb", "Nb", "Nb", "Nb", "Nb", "Nb", "C", "C", "Nb", "Nb", "Nb", "Nb", "Nb", "Nb", "Nb", "Nb", "Si", "Si", "Si", "Si", "Si", "Si", "Si", "Si", "C", "C", "C", "C", "C", "C", "C", "C", "Si", "Si", "Si", "Si", "Si", "Si", "Si", "Si", "C", "C", "C", "C", "C", "C", "C", "C", "Si", "Si", "Si", "Si", "Si", "Si", "Si", "Si", "C", "C", "C", "C", "C", "C", "C", "C", "Si", "Si", "Si", "Si", "Si", "Si", "Si", "Si", "C", "C", "C", "C", "C", "C", "C", "C", "Si", "Si", "Si", "Si", "Si", "Si", "Si", "Si", "C", "C", "C", "C", "C", "C", "C", "C", "Si", "Si", "Si", "Si", "Si", "Si", "Si", "Si", "C", "C", "C", "C", "C", "C", "C", "C", "Si", "Si", "Si", "Si", "Si", "Si", "Si", "Si", "C", "C", "C", "C", "C", "C", "C", "C", "Si", "Si", "Si", "Si", "Si", "Si", "Si", "Si", "C", "C", "C", "C", "C", "C", "C", "C", "Si", "Si", "Si", "Si", "Si", "Si", "Si", "Si", "C", "C", "C", "C", "C", "C", "C", "C", "Nb", "Nb", "Nb", "Nb", "Nb", "Nb", "Nb", "Nb", "Nb", "Nb", "Nb", "Nb", "Nb", "Nb", "Nb", "Nb", "Nb", "Nb", "Nb", "Nb", "Nb", "Nb", "Nb", "Nb", "Nb", "Nb", "Nb", "Nb", "Nb", "Nb", "Nb", "Nb", "Nb", "Nb", "Nb"], "cartesian_positions_angstrom": [[-4.67, 8.228, -15.043], [-1.006, 4.357, -14.926], [2.41, 4.744, -14.865], [4.418, 2.628, -14.908], [-3.266, 10.734, -14.936], [0.346, 6.645, -14.86], [1.167, 2.423, -14.864], [-1.476, 8.646, -14.82], [-2.856, 6.299, -14.796], [-4.718, 9.809, -13.618], [2.928, 1.793, -13.615], [0.051, 3.605, -12.489], [1.686, 6.313, -12.478], [0.035, 8.844, -12.434], [-1.413, 6.28, -12.419], [-3.138, 8.795, -12.46], [-1.605, 11.488, -12.438], [3.018, 3.515, -12.349], [-4.659, 11.478, -12.336], [-1.516, 2.705, -10.395], [0.048, 5.339, -10.396], [-3.048, 5.336, -10.39], [-1.521, 7.995, -10.39], [0.0, 10.634, -10.392], [-3.099, 10.611, -10.375], [1.505, 2.684, -10.369], [-1.581, 13.288, -10.363], [-1.555, 11.51, -9.761], [1.513, 0.877, -9.769], [-1.51, 6.221, -9.76], [-3.078, 8.855, -9.748], [1.562, 6.234, -9.734], [3.063, 3.567, -9.758], [0.014, 8.875, -9.752], [0.006, 3.574, -9.718], [-4.622, 11.54, -7.881], [-1.525, 6.214, -7.874], [1.548, 6.222, -7.86], [3.072, 3.559, -7.874], [-1.544, 11.528, -7.873], [-3.075, 8.866, -7.868], [0.007, 8.873, -7.87], [0.003, 3.56, -7.851], [-3.08, 12.429, -7.263], [-4.618, 9.76, -7.26], [-1.537, 9.757, -7.25], [-0.0, 1.776, -7.248], [-3.07, 7.096, -7.248], [0.006, 7.103, -7.243], [1.543, 4.444, -7.238], [-1.533, 4.446, -7.235], [-3.076, 12.429, -5.358], [0.001, 1.774, -5.352], [-1.537, 9.762, -5.353], [-4.615, 9.764, -5.357], [0.002, 7.102, -5.349], [-3.072, 7.099, -5.352], [1.542, 4.44, -5.347], [-1.535, 4.441, -5.345], [-1.539, 11.54, -4.725], [1.54, 0.885, -4.724], [0.002, 8.878, -4.72], [-3.077, 8.877, -4.724], [1.54, 6.215, -4.717], [-1.536, 6.215, -4.717], [3.078, 3.549, -4.721], [0.003, 3.55, -4.719], [-1.538, 11.543, -2.832], [1.538, 0.888, -2.832], [0.0, 8.879, -2.832], [-3.076, 8.879, -2.832], [1.538, 6.215, -2.832], [-1.538, 6.215, -2.832], [3.076, 3.552, -2.832], [0.0, 3.552, -2.832], [0.0, 10.655, -2.209], [-3.076, 10.655, -2.209], [-3.076, 5.327, -2.209], [-1.538, 7.991, -2.209], [-1.538, 2.664, -2.209], [0.0, 5.327, -2.209], [0.0, 0.0, -2.209], [1.538, 2.664, -2.209], [0.0, 10.655, -0.315], [-3.076, 10.655, -0.315], [-3.076, 5.327, -0.315], [-1.538, 7.991, -0.315], [-1.538, 2.664, -0.315], [0.0, 5.327, -0.315], [0.0, 0.0, -0.315], [1.538, 2.664, -0.315], [-1.538, 11.543, 0.315], [1.538, 0.888, 0.315], [0.0, 8.879, 0.315], [-3.076, 8.879, 0.315], [1.538, 6.215, 0.315], [-1.538, 6.215, 0.315], [3.076, 3.552, 0.315], [0.0, 3.552, 0.315], [-1.538, 11.543, 2.203], [1.538, 0.888, 2.203], [0.0, 8.879, 2.203], [-3.076, 8.879, 2.203], [1.538, 6.215, 2.203], [-1.538, 6.215, 2.203], [3.076, 3.552, 2.203], [0.0, 3.552, 2.203], [-3.076, 12.431, 2.826], [0.0, 1.776, 2.826], [-1.538, 9.767, 2.826], [-4.614, 9.767, 2.826], [0.0, 7.103, 2.826], [-3.076, 7.103, 2.826], [1.538, 4.44, 2.826], [-1.538, 4.44, 2.826], [-3.072, 12.43, 4.719], [0.002, 1.776, 4.719], [-1.535, 9.765, 4.72], [-4.61, 9.765, 4.719], [0.0, 7.102, 4.721], [-3.074, 7.102, 4.721], [1.538, 4.44, 4.72], [-1.538, 4.439, 4.721], [-1.533, 11.541, 5.355], [1.541, 0.887, 5.354], [0.002, 8.878, 5.358], [-3.072, 8.877, 5.356], [1.537, 6.215, 5.357], [-1.537, 6.214, 5.359], [3.078, 3.551, 5.354], [0.0, 3.552, 5.355], [1.544, 0.886, 7.238], [3.077, 3.551, 7.238], [-0.002, 3.551, 7.241], [-1.528, 11.539, 7.24], [-3.066, 8.875, 7.243], [1.536, 6.214, 7.245], [-1.537, 6.213, 7.248], [0.006, 8.876, 7.246], [1.538, 2.662, 7.858], [0.006, -0.003, 7.859], [3.073, 5.326, 7.865], [-3.066, 10.652, 7.865], [-0.001, 5.325, 7.873], [-4.603, 7.989, 7.87], [-3.073, 5.325, 7.876], [-1.531, 7.989, 7.875], [1.534, 2.657, 9.744], [-6.141, 10.649, 9.745], [3.064, 5.318, 9.756], [-3.052, 10.65, 9.754], [-4.585, 7.987, 9.766], [-0.01, 5.318, 9.77], [-1.517, 7.986, 9.774], [1.54, 7.983, 9.775], [3.078, 3.546, 10.375], [-0.011, 3.541, 10.389], [1.555, 0.891, 10.38], [1.524, 6.203, 10.407], [-1.51, 11.549, 10.399], [-1.544, 6.207, 10.417], [-3.05, 8.885, 10.417], [0.012, 8.877, 10.421], [-0.011, 1.737, 12.014], [3.081, 1.809, 12.017], [1.509, 4.339, 12.037], [-4.588, 9.851, 12.04], [-1.584, 4.336, 12.067], [-0.011, 7.05, 12.09], [-1.484, 9.859, 12.068], [-3.038, 7.15, 12.084], [1.53, 1.737, 14.401], [2.988, 4.175, 14.428], [-1.459, 12.607, 14.42], [-0.218, 3.897, 14.501], [-2.232, 5.885, 14.513], [-0.902, 8.227, 14.53], [-2.867, 10.221, 14.471], [1.122, 6.208, 14.563], [-4.23, 7.902, 14.552], [-0.095, 1.581, 16.844], [3.154, 1.88, 16.839], [-4.378, 10.168, 16.873], [-1.941, 3.672, 16.93], [1.294, 3.961, 16.893], [0.738, 8.353, 17.017], [-0.596, 6.013, 16.998], [-1.155, 10.428, 16.925], [-2.53, 8.046, 16.99], [2.856, 4.024, 19.362], [1.504, 1.711, 19.319], [-1.364, 12.706, 19.342], [0.992, 6.114, 19.423], [-0.39, 3.716, 19.396], [-0.899, 8.231, 19.356], [-2.236, 5.837, 19.398], [-2.73, 10.377, 19.36], [-4.106, 7.976, 19.348]]}}, {"contact_face": "(110)", "contact_strains_percent": [-0.2, -6.9], "area_angstrom2": 57.4, "formula": "C65Nb46Si63", "electron_barrier_eV": 0.47, "hole_barrier_eV": 2.67, "interface_energy_J_per_m2": 0.56, "rough_electron_barrier_at_the_opposite_face_eV": 0.75, "k_mesh": [6, 4, 1], "largest_force_eV_per_angstrom": 0.081, "relaxation_settled": true, "thickest_mixed_layer_angstrom": 1.4, "contact_atoms": 46, "contact_atoms_over_3.6_angstrom_from_the_semiconductors": 26, "structure_from_the_learned_potential": {"lattice_angstrom": [[4.614, 2.664, 0.0], [-7.689, 7.991, 0.0], [1.932, -0.422, 36.922]], "species": ["Nb", "Nb", "Nb", "Nb", "Nb", "Nb", "Nb", "Nb", "C", "C", "Nb", "Nb", "Nb", "Nb", "Nb", "Nb", "Nb", "Si", "Si", "Si", "Si", "Si", "Si", "Si", "C", "C", "C", "C", "C", "C", "C", "Si", "Si", "Si", "Si", "Si", "Si", "Si", "C", "C", "C", "C", "C", "C", "C", "Si", "Si", "Si", "Si", "Si", "Si", "Si", "C", "C", "C", "C", "C", "C", "C", "Si", "Si", "Si", "Si", "Si", "Si", "Si", "C", "C", "C", "C", "C", "C", "C", "Si", "Si", "Si", "Si", "Si", "Si", "Si", "C", "C", "C", "C", "C", "C", "C", "Si", "Si", "Si", "Si", "Si", "Si", "Si", "C", "C", "C", "C", "C", "C", "C", "Si", "Si", "Si", "Si", "Si", "Si", "Si", "C", "C", "C", "C", "C", "C", "C", "Si", "Si", "Si", "Si", "Si", "Si", "Si", "C", "C", "C", "C", "C", "C", "C", "Si", "Si", "Si", "Si", "Si", "Si", "Si", "C", "C", "C", "C", "C", "C", "C", "Nb", "Nb", "Nb", "Nb", "Nb", "Nb", "Nb", "Nb", "Nb", "Nb", "Nb", "Nb", "Nb", "Nb", "Nb", "Nb", "Nb", "Nb", "Nb", "Nb", "Nb", "Nb", "Nb", "Nb", "Nb", "Nb", "Nb", "Nb", "Nb", "Nb", "Nb"], "cartesian_positions_angstrom": [[-0.262, 4.94, -15.084], [0.095, 0.318, -15.048], [-2.44, 6.794, -14.956], [-3.712, 4.571, -14.906], [1.483, 2.828, -14.882], [-5.734, 6.423, -14.824], [-1.661, 2.568, -14.894], [-4.42, 8.757, -14.812], [-1.762, 4.459, -13.678], [-0.038, 1.848, -13.61], [-2.98, 8.878, -12.442], [-6.177, 8.859, -12.418], [-4.466, 6.324, -12.415], [3.081, 3.451, -12.413], [-1.415, 6.271, -12.449], [-0.122, 3.528, -12.36], [-3.088, 3.522, -12.304], [-4.585, 8.006, -10.366], [-1.508, 8.014, -10.368], [1.52, 2.655, -10.371], [-3.074, 10.646, -10.363], [-3.055, 5.346, -10.362], [-1.558, 2.636, -10.346], [-0.028, 5.334, -10.337], [-6.15, 8.874, -9.772], [3.064, 3.53, -9.766], [-3.056, 8.886, -9.753], [-4.591, 6.232, -9.754], [-1.538, 6.24, -9.743], [-0.022, 3.544, -9.762], [-3.084, 3.552, -9.758], [-6.149, 8.878, -7.87], [-3.068, 8.881, -7.86], [-4.607, 6.224, -7.861], [3.073, 3.545, -7.866], [-3.079, 3.558, -7.864], [-0.007, 3.551, -7.866], [-1.538, 6.228, -7.853], [-0.002, 1.773, -7.266], [1.535, 4.44, -7.266], [-4.613, 9.764, -7.261], [-1.54, 4.445, -7.26], [-6.148, 7.107, -7.257], [0.002, 7.111, -7.254], [-3.075, 7.11, -7.249], [0.0, 1.777, -5.352], [-6.151, 7.106, -5.348], [-4.614, 9.768, -5.35], [0.001, 7.108, -5.346], [-3.075, 7.107, -5.344], [1.537, 4.44, -5.351], [-1.539, 4.441, -5.349], [1.538, 0.89, -4.728], [-4.613, 6.219, -4.725], [-3.076, 8.883, -4.726], [-3.076, 3.552, -4.728], [-1.537, 6.217, -4.727], [3.076, 3.553, -4.73], [-0.001, 3.553, -4.73], [1.538, 0.888, -2.832], [-4.614, 6.215, -2.832], [-3.076, 8.879, -2.832], [-3.076, 3.552, -2.832], [-1.538, 6.215, -2.832], [3.076, 3.552, -2.832], [0.0, 3.552, -2.832], [-4.614, 7.991, -2.209], [-3.076, 5.327, -2.209], [-1.538, 7.991, -2.209], [-1.538, 2.664, -2.209], [0.0, 5.327, -2.209], [0.0, 0.0, -2.209], [1.538, 2.664, -2.209], [-4.614, 7.991, -0.315], [-3.076, 5.327, -0.315], [-1.538, 7.991, -0.315], [-1.538, 2.664, -0.315], [0.0, 5.327, -0.315], [0.0, 0.0, -0.315], [1.538, 2.664, -0.315], [1.538, 0.888, 0.315], [-4.614, 6.215, 0.315], [-3.076, 8.879, 0.315], [-3.076, 3.552, 0.315], [-1.538, 6.215, 0.315], [3.076, 3.552, 0.315], [0.0, 3.552, 0.315], [1.538, 0.888, 2.203], [-4.614, 6.215, 2.203], [-3.076, 8.879, 2.203], [-3.076, 3.552, 2.203], [-1.538, 6.215, 2.203], [3.076, 3.552, 2.203], [0.0, 3.552, 2.203], [0.0, 1.776, 2.826], [-6.152, 7.103, 2.826], [-4.614, 9.767, 2.826], [0.0, 7.103, 2.826], [-3.076, 7.103, 2.826], [1.538, 4.44, 2.826], [-1.538, 4.44, 2.826], [0.001, 1.775, 4.716], [-6.152, 7.102, 4.716], [-4.614, 9.765, 4.716], [-0.002, 7.103, 4.716], [-3.077, 7.103, 4.716], [1.539, 4.439, 4.715], [-1.538, 4.439, 4.716], [1.538, 0.886, 5.358], [-4.615, 6.215, 5.357], [-3.076, 8.878, 5.358], [-3.077, 3.551, 5.354], [-1.54, 6.215, 5.356], [3.077, 3.55, 5.356], [0.001, 3.55, 5.354], [-0.0, 3.55, 7.227], [3.079, 3.548, 7.229], [-3.079, 3.552, 7.227], [-1.542, 6.214, 7.23], [-6.149, 8.875, 7.231], [-3.075, 8.874, 7.232], [-4.616, 6.212, 7.232], [-1.54, 2.661, 7.858], [-0.004, 5.325, 7.859], [1.54, 2.661, 7.864], [-3.08, 5.326, 7.866], [0.004, -0.004, 7.87], [-4.613, 7.988, 7.872], [-1.54, 7.989, 7.871], [-1.537, 2.662, 9.731], [-0.01, 5.324, 9.735], [1.55, 2.66, 9.738], [-3.09, 5.321, 9.747], [-7.67, 7.984, 9.748], [-4.602, 7.983, 9.754], [-1.542, 7.984, 9.754], [-3.088, 3.547, 10.382], [0.003, 3.554, 10.381], [-1.556, 6.204, 10.392], [3.094, 3.558, 10.392], [-4.629, 6.205, 10.408], [-6.131, 8.881, 10.41], [-3.07, 8.873, 10.416], [1.537, 4.422, 12.06], [-1.579, 4.364, 12.071], [0.046, 1.823, 12.079], [-0.069, 7.002, 12.089], [3.16, 1.862, 12.098], [-3.116, 7.029, 12.104], [-6.116, 7.151, 12.118], [-0.053, 4.256, 14.484], [-1.472, 1.882, 14.486], [-3.274, 3.958, 14.52], [-5.239, 5.934, 14.577], [-3.937, 8.231, 14.579], [1.757, 2.188, 14.543], [-1.917, 6.284, 14.578], [-7.279, 7.874, 14.62], [1.561, 4.41, 16.953], [0.209, 2.072, 16.983], [-0.357, 6.421, 17.017], [-1.708, 4.084, 16.97], [-2.287, 8.396, 17.088], [-3.621, 6.08, 17.068], [3.471, 2.39, 17.023], [-5.551, 8.048, 17.068], [-0.074, 4.253, 19.427], [-1.377, 1.936, 19.438], [-2.019, 6.212, 19.56], [-3.357, 3.889, 19.464], [-3.924, 8.229, 19.554], [-5.285, 5.887, 19.57], [1.851, 2.256, 19.509], [-7.216, 7.905, 19.495]]}, "structure_relaxed_in_r2scan": {"lattice_angstrom": [[4.614, 2.664, 0.0], [-7.689, 7.991, 0.0], [2.024, -0.41, 36.832]], "species": ["Nb", "Nb", "Nb", "Nb", "Nb", "Nb", "Nb", "Nb", "C", "C", "Nb", "Nb", "Nb", "Nb", "Nb", "Nb", "Nb", "Si", "Si", "Si", "Si", "Si", "Si", "Si", "C", "C", "C", "C", "C", "C", "C", "Si", "Si", "Si", "Si", "Si", "Si", "Si", "C", "C", "C", "C", "C", "C", "C", "Si", "Si", "Si", "Si", "Si", "Si", "Si", "C", "C", "C", "C", "C", "C", "C", "Si", "Si", "Si", "Si", "Si", "Si", "Si", "C", "C", "C", "C", "C", "C", "C", "Si", "Si", "Si", "Si", "Si", "Si", "Si", "C", "C", "C", "C", "C", "C", "C", "Si", "Si", "Si", "Si", "Si", "Si", "Si", "C", "C", "C", "C", "C", "C", "C", "Si", "Si", "Si", "Si", "Si", "Si", "Si", "C", "C", "C", "C", "C", "C", "C", "Si", "Si", "Si", "Si", "Si", "Si", "Si", "C", "C", "C", "C", "C", "C", "C", "Si", "Si", "Si", "Si", "Si", "Si", "Si", "C", "C", "C", "C", "C", "C", "C", "Nb", "Nb", "Nb", "Nb", "Nb", "Nb", "Nb", "Nb", "Nb", "Nb", "Nb", "Nb", "Nb", "Nb", "Nb", "Nb", "Nb", "Nb", "Nb", "Nb", "Nb", "Nb", "Nb", "Nb", "Nb", "Nb", "Nb", "Nb", "Nb", "Nb", "Nb"], "cartesian_positions_angstrom": [[-0.317, 4.93, -15.079], [0.044, 0.307, -15.066], [-2.537, 6.777, -14.938], [-3.847, 4.562, -14.926], [1.428, 2.82, -14.921], [-5.821, 6.392, -14.831], [-1.733, 2.59, -14.878], [-4.484, 8.745, -14.832], [-1.873, 4.517, -13.696], [-0.056, 1.851, -13.629], [-2.969, 8.872, -12.46], [-6.168, 8.857, -12.461], [-4.457, 6.328, -12.431], [3.05, 3.46, -12.448], [-1.386, 6.262, -12.471], [-0.116, 3.529, -12.396], [-3.091, 3.53, -12.282], [-4.578, 8.013, -10.399], [-1.501, 8.016, -10.398], [1.527, 2.651, -10.393], [-3.063, 10.644, -10.393], [-3.044, 5.359, -10.375], [-1.538, 2.632, -10.365], [-0.028, 5.332, -10.354], [-6.14, 8.876, -9.759], [3.077, 3.527, -9.76], [-3.047, 8.887, -9.745], [-4.586, 6.237, -9.748], [-1.526, 6.242, -9.719], [-0.006, 3.544, -9.751], [-3.073, 3.55, -9.763], [-6.143, 8.875, -7.876], [-3.062, 8.882, -7.868], [-4.599, 6.225, -7.868], [3.08, 3.543, -7.873], [-3.07, 3.554, -7.876], [0.002, 3.55, -7.869], [-1.529, 6.228, -7.851], [0.005, 1.772, -7.255], [1.544, 4.439, -7.256], [-4.607, 9.763, -7.249], [-1.533, 4.442, -7.25], [-6.141, 7.105, -7.245], [0.013, 7.111, -7.244], [-3.067, 7.111, -7.237], [0.003, 1.774, -5.354], [-6.147, 7.104, -5.351], [-4.612, 9.766, -5.352], [0.006, 7.106, -5.35], [-3.072, 7.106, -5.347], [1.541, 4.439, -5.355], [-1.536, 4.439, -5.352], [1.54, 0.888, -4.721], [-4.61, 6.217, -4.718], [-3.073, 8.882, -4.719], [-3.073, 3.551, -4.721], [-1.534, 6.216, -4.721], [3.078, 3.552, -4.723], [0.003, 3.551, -4.724], [1.538, 0.888, -2.832], [-4.614, 6.215, -2.832], [-3.076, 8.879, -2.832], [-3.076, 3.552, -2.832], [-1.538, 6.215, -2.832], [3.076, 3.552, -2.832], [0.0, 3.552, -2.832], [-4.614, 7.991, -2.209], [-3.076, 5.327, -2.209], [-1.538, 7.991, -2.209], [-1.538, 2.664, -2.209], [0.0, 5.327, -2.209], [0.0, 0.0, -2.209], [1.538, 2.664, -2.209], [-4.614, 7.991, -0.315], [-3.076, 5.327, -0.315], [-1.538, 7.991, -0.315], [-1.538, 2.664, -0.315], [0.0, 5.327, -0.315], [0.0, 0.0, -0.315], [1.538, 2.664, -0.315], [1.538, 0.888, 0.315], [-4.614, 6.215, 0.315], [-3.076, 8.879, 0.315], [-3.076, 3.552, 0.315], [-1.538, 6.215, 0.315], [3.076, 3.552, 0.315], [0.0, 3.552, 0.315], [1.538, 0.888, 2.203], [-4.614, 6.215, 2.203], [-3.076, 8.879, 2.203], [-3.076, 3.552, 2.203], [-1.538, 6.215, 2.203], [3.076, 3.552, 2.203], [0.0, 3.552, 2.203], [0.0, 1.776, 2.826], [-6.152, 7.103, 2.826], [-4.614, 9.767, 2.826], [0.0, 7.103, 2.826], [-3.076, 7.103, 2.826], [1.538, 4.44, 2.826], [-1.538, 4.44, 2.826], [0.002, 1.775, 4.72], [-6.151, 7.102, 4.72], [-4.612, 9.766, 4.72], [0.0, 7.103, 4.721], [-3.075, 7.103, 4.721], [1.539, 4.439, 4.72], [-1.537, 4.44, 4.721], [1.54, 0.887, 5.356], [-4.613, 6.215, 5.357], [-3.075, 8.879, 5.356], [-3.075, 3.551, 5.356], [-1.538, 6.215, 5.357], [3.078, 3.551, 5.355], [0.002, 3.551, 5.356], [0.003, 3.552, 7.242], [3.082, 3.55, 7.24], [-3.076, 3.552, 7.243], [-1.539, 6.216, 7.244], [-6.146, 8.877, 7.242], [-3.073, 8.877, 7.244], [-4.614, 6.215, 7.245], [-1.535, 2.662, 7.863], [-0.001, 5.327, 7.865], [1.544, 2.662, 7.865], [-3.077, 5.327, 7.87], [0.006, -0.001, 7.868], [-4.61, 7.991, 7.871], [-1.538, 7.991, 7.872], [-1.533, 2.66, 9.751], [-0.005, 5.323, 9.756], [1.554, 2.659, 9.755], [-3.084, 5.324, 9.765], [-7.669, 7.987, 9.762], [-4.6, 7.987, 9.768], [-1.538, 7.987, 9.769], [-3.079, 3.548, 10.387], [0.01, 3.552, 10.385], [-1.548, 6.208, 10.4], [3.095, 3.556, 10.4], [-4.622, 6.21, 10.407], [-6.134, 8.884, 10.411], [-3.071, 8.878, 10.412], [1.53, 4.447, 12.023], [-1.568, 4.384, 12.027], [0.023, 1.838, 12.04], [-0.041, 7.024, 12.048], [3.126, 1.854, 12.062], [-3.094, 7.057, 12.071], [-6.129, 7.147, 12.074], [-0.046, 4.276, 14.438], [-1.48, 1.891, 14.438], [-3.266, 3.98, 14.495], [-5.275, 5.92, 14.511], [-3.961, 8.242, 14.527], [1.744, 2.197, 14.491], [-1.926, 6.268, 14.555], [-7.298, 7.897, 14.568], [1.543, 4.417, 16.891], [0.2, 2.072, 16.907], [-0.359, 6.457, 16.955], [-1.716, 4.102, 16.892], [-2.31, 8.393, 17.036], [-3.624, 6.098, 17.016], [3.445, 2.374, 16.969], [-5.598, 8.019, 17.026], [-0.073, 4.238, 19.339], [-1.408, 1.948, 19.356], [-2.037, 6.176, 19.494], [-3.398, 3.868, 19.368], [-3.937, 8.226, 19.466], [-5.319, 5.872, 19.507], [1.85, 2.269, 19.414], [-7.224, 7.922, 19.418]]}}, {"contact_face": "(211)", "contact_strains_percent": [-1.2, -6.9], "area_angstrom2": 24.6, "formula": "C24Nb18Si28", "electron_barrier_eV": 1.71, "hole_barrier_eV": 1.42, "interface_energy_J_per_m2": 0.63, "rough_electron_barrier_at_the_opposite_face_eV": 1.3, "k_mesh": [6, 6, 1], "largest_force_eV_per_angstrom": 0.072, "relaxation_settled": true, "thickest_mixed_layer_angstrom": 0.8, "contact_atoms": 18, "contact_atoms_over_3.6_angstrom_from_the_semiconductors": 8, "structure_from_the_learned_potential": {"lattice_angstrom": [[4.614, 2.664, 0.0], [-4.614, 2.664, 0.0], [-0.612, 1.244, 35.644]], "species": ["Nb", "Nb", "Nb", "Nb", "Nb", "Nb", "Si", "Nb", "Si", "Si", "Si", "C", "C", "C", "Si", "Si", "Si", "C", "C", "C", "Si", "Si", "Si", "C", "C", "C", "Si", "Si", "Si", "C", "C", "C", "Si", "Si", "Si", "C", "C", "C", "Si", "Si", "Si", "C", "C", "C", "Si", "Si", "Si", "C", "C", "C", "Si", "Si", "Si", "C", "C", "C", "Si", "Si", "Nb", "Si", "Nb", "Nb", "Nb", "Nb", "Nb", "Nb", "Nb", "Nb", "Nb", "Nb"], "cartesian_positions_angstrom": [[-0.311, 2.847, -16.437], [2.0, 1.521, -16.442], [-4.545, 2.635, -15.118], [-2.224, 1.295, -15.035], [-1.704, 3.664, -13.492], [0.6, 2.325, -13.489], [-3.839, 2.227, -12.654], [-1.525, 0.89, -12.222], [-1.526, 2.752, -10.45], [1.472, 2.615, -10.452], [-4.554, 2.632, -10.318], [-1.543, 0.895, -9.837], [0.008, 3.54, -9.723], [-3.06, 3.556, -9.722], [-1.546, 0.896, -7.914], [-0.0, 3.548, -7.853], [-3.07, 3.559, -7.853], [1.543, 4.439, -7.254], [3.077, 1.79, -7.254], [-0.01, 1.772, -7.254], [-0.005, 1.773, -5.354], [1.542, 4.44, -5.354], [-1.536, 4.448, -5.354], [1.539, 0.89, -4.727], [-1.539, 0.89, -4.717], [0.0, 3.552, -4.727], [1.538, 0.888, -2.832], [-1.538, 0.888, -2.832], [0.0, 3.552, -2.832], [-1.538, 2.664, -2.209], [0.0, 0.0, -2.209], [1.538, 2.664, -2.209], [-1.538, 2.664, -0.315], [0.0, 0.0, -0.315], [1.538, 2.664, -0.315], [1.538, 0.888, 0.315], [-1.538, 0.888, 0.315], [0.0, 3.552, 0.315], [1.538, 0.888, 2.203], [-1.538, 0.888, 2.203], [0.0, 3.552, 2.203], [0.0, 1.776, 2.826], [1.538, 4.44, 2.826], [-1.538, 4.44, 2.826], [-0.001, 1.777, 4.723], [1.536, 4.439, 4.723], [-1.535, 4.437, 4.718], [1.54, 0.892, 5.35], [-1.541, 0.882, 5.35], [0.001, 3.55, 5.366], [1.541, 0.93, 7.236], [3.04, 3.522, 7.236], [0.027, 3.532, 7.267], [0.007, 0.005, 7.822], [-1.544, 2.65, 7.821], [1.534, 2.664, 7.936], [0.204, 0.219, 9.665], [-1.628, 2.376, 9.665], [1.396, 2.748, 10.242], [-1.002, 4.13, 11.161], [-0.648, 1.355, 11.896], [-3.034, 2.549, 11.897], [2.091, 2.345, 13.324], [-0.203, 3.669, 13.514], [-2.123, 2.101, 14.82], [0.197, 0.791, 14.817], [0.596, 3.212, 16.307], [2.897, 1.883, 16.272], [-1.323, 1.659, 17.719], [-3.628, 2.99, 17.75]]}, "structure_relaxed_in_r2scan": {"lattice_angstrom": [[4.614, 2.664, 0.0], [-4.614, 2.664, 0.0], [-0.612, 1.147, 35.561]], "species": ["Nb", "Nb", "Nb", "Nb", "Nb", "Nb", "Si", "Nb", "Si", "Si", "Si", "C", "C", "C", "Si", "Si", "Si", "C", "C", "C", "Si", "Si", "Si", "C", "C", "C", "Si", "Si", "Si", "C", "C", "C", "Si", "Si", "Si", "C", "C", "C", "Si", "Si", "Si", "C", "C", "C", "Si", "Si", "Si", "C", "C", "C", "Si", "Si", "Si", "C", "C", "C", "Si", "Si", "Nb", "Si", "Nb", "Nb", "Nb", "Nb", "Nb", "Nb", "Nb", "Nb", "Nb", "Nb"], "cartesian_positions_angstrom": [[-0.31, 2.89, -16.416], [1.977, 1.533, -16.435], [-4.552, 2.634, -15.076], [-2.23, 1.3, -14.998], [-1.684, 3.633, -13.497], [0.626, 2.302, -13.477], [-3.804, 2.195, -12.659], [-1.49, 0.85, -12.226], [-1.539, 2.759, -10.46], [1.45, 2.613, -10.456], [-4.545, 2.621, -10.331], [-1.544, 0.889, -9.854], [-0.005, 3.54, -9.718], [-3.069, 3.557, -9.718], [-1.545, 0.891, -7.913], [-0.002, 3.543, -7.854], [-3.071, 3.555, -7.854], [1.543, 4.435, -7.252], [3.078, 1.788, -7.252], [-0.01, 1.766, -7.251], [-0.008, 1.772, -5.354], [1.541, 4.437, -5.354], [-1.539, 4.447, -5.354], [1.537, 0.889, -4.727], [-1.54, 0.889, -4.717], [-0.002, 3.552, -4.727], [1.538, 0.888, -2.832], [-1.538, 0.888, -2.832], [0.0, 3.552, -2.832], [-1.538, 2.664, -2.209], [0.0, 0.0, -2.209], [1.538, 2.664, -2.209], [-1.538, 2.664, -0.315], [0.0, 0.0, -0.315], [1.538, 2.664, -0.315], [1.538, 0.888, 0.315], [-1.538, 0.888, 0.315], [0.0, 3.552, 0.315], [1.538, 0.888, 2.203], [-1.538, 0.888, 2.203], [0.0, 3.552, 2.203], [0.0, 1.776, 2.826], [1.538, 4.44, 2.826], [-1.538, 4.44, 2.826], [0.0, 1.779, 4.726], [1.536, 4.439, 4.726], [-1.534, 4.438, 4.722], [1.542, 0.892, 5.348], [-1.538, 0.884, 5.348], [0.0, 3.553, 5.368], [1.541, 0.933, 7.238], [3.039, 3.53, 7.238], [0.029, 3.538, 7.278], [0.004, 0.017, 7.829], [-1.547, 2.656, 7.829], [1.534, 2.667, 7.939], [0.207, 0.237, 9.657], [-1.631, 2.377, 9.658], [1.36, 2.772, 10.301], [-0.998, 4.14, 11.14], [-0.669, 1.371, 11.869], [-3.046, 2.578, 11.871], [2.077, 2.356, 13.314], [-0.202, 3.689, 13.487], [-2.122, 2.11, 14.804], [0.199, 0.798, 14.802], [0.601, 3.201, 16.267], [2.905, 1.865, 16.227], [-1.308, 1.623, 17.683], [-3.61, 2.943, 17.707]]}}], "notes_on_the_results": {"notes": ["the search could add or remove atoms at the chemical potentials given, as if from a reservoir, and the interface energy includes what that gained; had the two crystals been their only source, with pure elements left over, the same cells would give 0.79 J/m², or less if those elements reacted in turn"]}, "run_times": ["structure search with the learned potential PET-MAD, 4 runs (70 to 198 atoms): 329 to 1,070 s each on 16 vCPUs (AMD EPYC).", "r²SCAN relaxation in our DFT code, 3 runs (70 to 198 atoms): 67 to 474 s each on 16 vCPUs (AMD EPYC, Intel Xeon).", "r²SCAN single point in our DFT code (198 atoms): 439 s on 16 vCPUs (AMD EPYC).", "r²SCAN single point in our DFT code, 2 runs (70 to 174 atoms): 40 to 196 s each on 16 vCPUs (AMD EPYC, Intel Xeon)."]}